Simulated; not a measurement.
{"formula": "Y2ScPd3", "space_group": "P-3m1", "property": "plasma frequency and Fermi velocity", "method": {"name": "r²SCAN", "program": "The DFT code and BoltzTraP2 26.3.1", "known_error": "In our tests on 28 metals, its plasma frequencies missed the measured ones by 13% in the median and were mostly too high, most of all in the magnets Fe and FeSn, at 1.7 and 2.6 times the measured."}, "notes": ["BoltzTraP2 interpolated the bands from 1791 irreducible k-points. The sums over the Fermi surface are at 300 K, without spin–orbit coupling. The plasma frequency is Drude's, unscreened. All electrons are taken to have one mean free path λ, which isn't calculated. Correlations that make electrons heavier are left out."], "structure": {"cell": {"a": 4.852, "c": 11.944}, "sites": [["Y", "1a", 0, 0, 0], ["Y", "1b", 0, 0, 0.5], ["Y", "2d", "1/3", "2/3", 0.1728], ["Sc", "2d", "1/3", "2/3", 0.6633], ["Pd", "2c", 0, 0, 0.257], ["Pd", "2d", "1/3", "2/3", 0.4179], ["Pd", "2d", "1/3", "2/3", 0.9023]], "relaxed_in": "r²SCAN", "starting_structure": "a calculated one from the Alexandria database"}, "values": {"plasma_frequency_eV": 5.52, "rms_fermi_velocity_1e5_m_per_s": 6.34, "resistivity_times_mean_free_path_1e-16_ohm_m2": 10.6, "lowest_plasma_frequency_eV": 5.28, "highest_plasma_frequency_eV": 5.64, "resistivity_times_mean_free_path_along_best_axis_1e-16_ohm_m2": 10.1, "resistivity_times_mean_free_path_along_worst_axis_1e-16_ohm_m2": 11.7}, "ground_state": {"method": "r²SCAN", "program": "dft", "energy_above_hull_meV_per_atom": 44, "magnetic_order": "none"}, "notes_on_the_results": {"notes": ["The plasma frequency is 5.64 eV in the ab plane and 5.28 along c, with a root mean square of 5.52. On their own k-mesh, these sums have 0.59 states per eV and atom at the Fermi level.", "The resistivity times λ is 10.1 × 10⁻¹⁶ Ω m² in the ab plane and 11.7 along c, with a harmonic mean of 10.6."]}, "run_times": {"this_property": ["r²SCAN single point with band energies, 10 runs (12 atoms, 243 k-points): from 10 s (bands at 50 k-points) to 54 s (bands at 896 k-points) on 16 vCPUs (Intel Xeon), summing to 4.8 min.", "BoltzTraP2, band interpolation and Boltzmann transport, 5 runs (12 atoms, 7 bands): from 4 s (50 irreducible k-points) to 21 s (1,791 irreducible k-points) on 4 vCPUs, summing to 40 s.", "Together these used 79 vCPU-minutes."]}}